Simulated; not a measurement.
{"subject": "3C-SiC with Tl on 6.25% of the C sites (3.0×10²¹ cm⁻³)", "series": ["Dopants on 6.25% of the C sites of 3C-SiC (3.0×10²¹ cm⁻³)", "Tl on C in 3C-SiC"], "host": {"name": "3C-SiC", "space_group": "F-43m", "conventional_vectors_ang": {"a": [4.357, 0.0, 0.0], "b": [0.0, 0.0, 4.357], "c": [0.0, -4.357, 0.0]}, "about": "Its lattice was relaxed beforehand in our DFT code, with r²SCAN.", "conduction_edge_at": "X", "valence_edge_at": "Γ"}, "cell": {"about": "One neutral dopant in a periodic cell with the undoped lattice, so the dopants form an ordered array, all of them substitutional, with no pairs, clusters or compensating defects. It doesn't show whether so much can be dissolved, or how much of it would be active in a real sample. In particular, one neutral dopant can't form a negative DX centre by taking another's electron.", "formula": "Si16C15Tl", "nearest_dopants_apart_ang": 7.5, "vectors_ang": [[-4.357, 4.357, 4.357], [4.357, -4.357, 4.357], [4.357, 4.357, -4.357]]}, "structure": {"method": "r²SCAN in VASP 6.6.1 (our patched build), on a k-mesh of 4×4×4, shifted off Γ, with our own optimiser. PBEsol first relaxed 6 starts with no symmetry in a cell of 64 atoms: the dopant on its site, with its neighbours moved out or in, with a bond broken in either of two ways, and shaken. r²SCAN then relaxed the lowest few there, each with the symmetry that it nearly had, and the best once more with no symmetry and a bond stretched. The lowest, and up to three others that might be lower at this concentration, were then relaxed in this cell. A form with less symmetry is taken only if it's lower by about 0.03 eV. In r²SCAN, a dopant whose valence differs from the replaced atom's began with a moment, and unless one is given lost it, or was lower without it. A hybrid's own relaxation, which wasn't run, might trap a carrier that this leaves free.", "site": "C site, beside 4 Si", "point_group": "-43m", "keeps_the_site's_symmetry": true, "dopant's_move_ang": 0.0, "bonds_ang": ["Si 2.307", "Si 2.307", "Si 2.307", "Si 2.307"], "the_replaced_atom's_bonds_ang": ["Si 1.887", "Si 1.887", "Si 1.887", "Si 1.887"], "atoms_near_the_dopant_ang": ["Tl 0.000 0.000 0.000", "Si -1.332 1.332 1.332", "Si -1.332 -1.332 -1.332", "Si 1.332 1.332 -1.332", "Si 1.332 -1.332 1.332", "C -0.006 -2.241 2.241", "C -0.006 2.241 -2.241", "C -2.241 -0.006 2.241", "C 2.241 2.241 0.006", "C 2.241 0.006 2.241", "C -2.241 2.241 -0.006", "C 0.006 2.241 2.241", "C 0.006 -2.241 -2.241", "C 2.241 -0.006 -2.241", "C 2.241 -2.241 -0.006", "C -2.241 0.006 -2.241", "C -2.241 -2.241 0.006", "Si -1.061 -1.061 3.272", "Si 3.272 1.061 1.061", "Si -1.061 3.272 -1.061", "Si 1.061 -3.272 -1.061", "Si 1.061 3.272 1.061", "Si 1.061 1.061 3.272", "Si 1.061 -1.061 -3.272", "Si -1.061 -3.272 1.061", "Si 3.272 -1.061 -1.061", "Si -1.061 1.061 -3.272", "Si -3.272 1.061 -1.061", "Si -3.272 -1.061 1.061"]}, "lattice_strain": {"method": "r²SCAN in VASP 6.6.1 (our patched build): the doped cell's stress, less the undoped cell's and corrected for the plane waves' cutoff and the forces left on its atoms, over the host's stiffness. This is the strain that would free the cell, to first order, averaged over the dopant's orientations. It includes the free carriers' own effect. The bands below are at the undoped lattice, and the gap's further change is the undoped host's under this strain, in r²SCAN.", "known_error": "Against measured lattices, for 17 dopants in Si, Ge, diamond, GaAs, GaSb and two oxides, the median error in the strain over the dopants' density was 0.25 Å³, or 9%, with every sign right, which passed our check. In those oxides, Nb's in SrTiO₃ was 1% too large, and Sn's in In₂O₃ 37% too small. It has no layered host.", "mean_linear_strain_percent": 2.305, "linear_strain_over_the_dopants'_density_ang3": 7.62, "gap's_further_change_eV": 0.045}, "bands": {"method": "Each method is a self-consistent run in VASP 6.6.1 (our patched build) on the structure above, with a Gaussian smearing of 0.08 eV and no spin–orbit coupling. Our own script unfolds its orbitals by projecting them on the host's Bloch states. A doped cell's band edge is where most of the weight of the host's edge state has gone, so the dopant's own states may lie in the gap beyond it. Where the dopant splits degenerate states, an edge or valley is the mean of those that fold onto one k-point of the cell. Changes are from the same cell with no dopant, and an edge's own shift is against the mean potential at the cores of the host's atoms beyond the dopant's neighbours. A share on an atom is that of the weight within all the atoms' spheres. Carriers count as free where over half of their orbital (or 35%, if that gives a whole number of them) lies on the host's few states nearest the edge, or nearly all on its nearest dozen, and the edge itself holds some. Two filled orbitals that share one such state evenly count as one. The plane waves reach 430 eV, with the PAW files C_GW, Si_GW and Tl_d_GW. Levels are from the doped cell's valence edge, and their ranges are over the k-points that were run. The dopant's own are the states with over a quarter of their weight on it, within the energies that were looked at. For these levels, an edge that isn't well defined is taken as the undoped cell's, aligned by the potential at the cores, or, in a cell with no free carriers or partly filled band, as its lowest empty level, if that is higher.", "known_error": "Which of a dopant's carriers are bound, and its own levels, weren't checked against measurements, and one dopant in a cell can't be a mixture of charge states. Mo on 6.25% of In₂O₃'s In sites has no free electrons here in HSE06, though measured Mo-doped films have 2 to 5×10²⁰ cm⁻³. In our tests on F in ZnO and Al in Si, a cutoff of 620 eV with finer grids moved the meta-GGAs' change of gap, Fermi level and mass by at most 1%. For Al in 54 atoms of Si, a finer k-mesh moved HSE06's by 3%, 1% and under 1%. The array's shape matters. For 147 dopants in two shapes of cell, scaled to one concentration, r²SCAN's change of gap differed by a median of 0.012 eV (28% of it), and for one in ten by over 0.04 eV, or more than its own size.", "HSE06, a screened hybrid": {"k_mesh": "3×3×3, through Γ", "spin": "It was started with a moment, and lost it.", "outcome": "It gives no free carriers to the host's bands. The Fermi level lies in a partly filled band of the dopant's own making.", "undoped_gap_eV": 2.223, "conduction_edge": {"note": "It isn't well defined, since the dopant spreads its weight over levels that lie well apart.", "split_between": [{"shift_eV": -0.858, "weight_percent": 27}, {"shift_eV": 0.421, "weight_percent": 61}]}, "valence_edge": {"note": "It isn't well defined, since the dopant spreads its weight over levels that lie well apart.", "split_between": [{"shift_eV": -0.571, "weight_percent": 69}, {"shift_eV": 2.287, "weight_percent": 22}]}, "impurity_bands_in_the_gap": [{"range_at_its_few_k_points_eV": [1.12, 1.67], "on_the_dopant_percent": 29, "on_its_neighbours_percent": 27, "can_hold_electrons": 2}, {"range_at_its_few_k_points_eV": [1.33, 2.29], "on_the_dopant_percent": 31, "on_its_neighbours_percent": 25, "can_hold_electrons": 4}], "dopant's_own_levels": [{"shell": "p", "range_at_its_few_k_points_eV": [1.63, 1.68], "on_the_dopant_percent": 31}], "energies_looked_at_eV": [-1.4, 5.7], "notes": ["It may also have a state with a moment, as another method does. Their energies weren't compared.", "Its k-mesh is too coarse to give a wide band's mean level or filling, and may part one such band into several entries."]}, "r²SCAN, a meta-GGA": {"k_mesh": "6×6×6, shifted off Γ", "spin": "It was started with a moment, and the array's moments are all parallel. An edge's level is the two spins' mean.", "outcome": "It gives no free carriers to the host's bands. The Fermi level lies in a partly filled band of the dopant's own making.", "moment_bohr_magnetons": {"in_the_dopant's_sphere": 0.06, "in_its_neighbours'": 0.05}, "undoped_gap_eV": 1.72, "conduction_edge": {"note": "It isn't well defined, since the dopant spreads its weight over levels that lie well apart.", "split_in_the_minority_spin_between": [{"shift_eV": -0.821, "weight_percent": 28}, {"shift_eV": 0.431, "weight_percent": 61}]}, "valence_edge": {"note": "It isn't well defined, since the dopant spreads its weight over levels that lie well apart.", "split_in_the_majority_spin_between": [{"shift_eV": -0.569, "weight_percent": 68}, {"shift_eV": 1.992, "weight_percent": 23}]}, "valence_band_at_the_level_that_one_hole_for_each_dopant_would_reach": {"slope_over_the_undoped_band's": 1.0, "at_each_pair_of_k_points": [1.05, 1.04, 0.99, 0.95], "with_only_the_seven_nearest_put_down_to_the_array": 0.98, "with_the_array's_own_slowing": 0.9, "weight_kept_percent": 55, "on_the_dopant_percent": 0.6, "mostly_in_its_shell": "p", "on_the_replaced_atom_when_undoped_percent": 4.5}, "impurity_bands_in_the_gap": [{"spin": "majority", "mean_eV": 1.12, "range_eV": [0.89, 1.66], "filled_percent": 100, "on_the_dopant_percent": 29, "on_its_neighbours_percent": 26, "can_hold_electrons": 1}, {"spin": "minority", "mean_eV": 1.2, "range_eV": [0.9, 1.74], "filled_percent": 99, "on_the_dopant_percent": 29, "on_its_neighbours_percent": 26, "can_hold_electrons": 1}, {"spin": "majority", "mean_eV": 1.54, "range_eV": [1.1, 1.99], "filled_percent": 83, "on_the_dopant_percent": 30, "on_its_neighbours_percent": 24, "can_hold_electrons": 2}, {"spin": "minority", "mean_eV": 1.56, "range_eV": [1.19, 2.09], "filled_percent": 83, "on_the_dopant_percent": 31, "on_its_neighbours_percent": 25, "can_hold_electrons": 1}], "dopant's_own_levels": [{"shell": "p", "lies": "in the gap", "spin": "majority", "mean_eV": 1.42, "range_eV": [0.91, 1.89], "filled_percent": 88, "on_the_dopant_percent": 31}, {"shell": "p", "lies": "in the gap", "spin": "minority", "mean_eV": 1.51, "range_eV": [0.99, 1.99], "filled_percent": 78, "on_the_dopant_percent": 30}], "energies_looked_at_eV": [-1.4, 5.2]}, "TASK, a meta-GGA made for band gaps": {"k_mesh": "6×6×6, shifted off Γ", "spin": "It was started with a moment, and the array's moments are all parallel. An edge's level is the two spins' mean.", "outcome": "It gives no free carriers to the host's bands. The Fermi level lies in a partly filled band of the dopant's own making.", "undoped_gap_eV": 1.99, "conduction_edge": {"note": "It isn't well defined, since the dopant spreads its weight over levels that lie well apart.", "split_in_the_minority_spin_between": [{"shift_eV": -1.015, "weight_percent": 28}, {"shift_eV": 0.469, "weight_percent": 61}]}, "valence_edge": {"note": "It isn't well defined, since the dopant spreads its weight over levels that lie well apart.", "split_in_the_majority_spin_between": [{"shift_eV": -0.58, "weight_percent": 68}, {"shift_eV": 2.185, "weight_percent": 23}]}, "valence_band_at_the_level_that_one_hole_for_each_dopant_would_reach": {"slope_over_the_undoped_band's": 1.0, "at_each_pair_of_k_points": [1.05, 1.04, 0.99, 0.95], "with_only_the_seven_nearest_put_down_to_the_array": 0.98, "with_the_array's_own_slowing": 0.9, "weight_kept_percent": 56, "on_the_dopant_percent": 0.6, "mostly_in_its_shell": "p", "on_the_replaced_atom_when_undoped_percent": 4.5}, "impurity_bands_in_the_gap": [{"spin": "majority", "mean_eV": 1.26, "range_eV": [0.97, 1.83], "filled_percent": 100, "on_the_dopant_percent": 30, "on_its_neighbours_percent": 26, "can_hold_electrons": 1}, {"spin": "minority", "mean_eV": 1.3, "range_eV": [0.98, 1.87], "filled_percent": 100, "on_the_dopant_percent": 29, "on_its_neighbours_percent": 26, "can_hold_electrons": 1}, {"spin": "majority", "mean_eV": 1.72, "range_eV": [1.26, 2.19], "filled_percent": 78, "on_the_dopant_percent": 32, "on_its_neighbours_percent": 24, "can_hold_electrons": 2}, {"spin": "minority", "mean_eV": 1.76, "range_eV": [1.31, 2.23], "filled_percent": 72, "on_the_dopant_percent": 32, "on_its_neighbours_percent": 24, "can_hold_electrons": 2}], "dopant's_own_levels": [{"shell": "p", "lies": "in the gap", "spin": "majority", "mean_eV": 1.58, "range_eV": [1.04, 2.08], "filled_percent": 85, "on_the_dopant_percent": 32}, {"shell": "p", "lies": "in the gap", "spin": "minority", "mean_eV": 1.62, "range_eV": [1.07, 2.13], "filled_percent": 81, "on_the_dopant_percent": 32}], "energies_looked_at_eV": [-1.4, 5.5]}, "LAK, a meta-GGA made for gaps and bonding": {"k_mesh": "6×6×6, shifted off Γ", "spin": "It was started with a moment, and the array's moments are all parallel. An edge's level is the two spins' mean.", "outcome": "The dopant mixes so strongly with the host's conduction band that its electrons are neither clearly free nor clearly bound, so they are given no number, Fermi level or mass.", "moment_bohr_magnetons": {"cell": 1.07, "in_the_dopant's_sphere": 0.26, "in_its_neighbours'": 0.17}, "undoped_gap_eV": 2.134, "conduction_edge": {"note": "It isn't well defined, since the dopant spreads its weight over levels that lie well apart.", "split_in_the_minority_spin_between": [{"shift_eV": -1.096, "weight_percent": 28}, {"shift_eV": 0.421, "weight_percent": 61}]}, "valence_edge": {"note": "It isn't well defined, since the dopant spreads its weight over levels that lie well apart.", "split_in_the_majority_spin_between": [{"shift_eV": -0.586, "weight_percent": 67}, {"shift_eV": 1.942, "weight_percent": 24}]}, "impurity_bands_in_the_gap": [{"spin": "majority", "mean_eV": 1.12, "range_eV": [0.91, 1.63], "filled_percent": 100, "on_the_dopant_percent": 30, "on_its_neighbours_percent": 27, "can_hold_electrons": 1}, {"spin": "minority", "mean_eV": 1.45, "range_eV": [1.04, 2.0], "filled_percent": 99, "on_the_dopant_percent": 27, "on_its_neighbours_percent": 28, "can_hold_electrons": 1}, {"spin": "majority", "mean_eV": 1.51, "range_eV": [1.2, 1.94], "filled_percent": 100, "on_the_dopant_percent": 31, "on_its_neighbours_percent": 24, "can_hold_electrons": 2}, {"spin": "minority", "mean_eV": 1.92, "range_eV": [1.62, 2.38], "filled_percent": 49, "on_the_dopant_percent": 31, "on_its_neighbours_percent": 26, "can_hold_electrons": 2}], "dopant's_own_levels": [{"shell": "p", "lies": "in the gap", "spin": "majority", "mean_eV": 1.38, "range_eV": [0.91, 1.85], "filled_percent": 100, "on_the_dopant_percent": 31}, {"shell": "p", "lies": "in the gap", "spin": "minority", "mean_eV": 1.79, "range_eV": [1.25, 2.28], "filled_percent": 64, "on_the_dopant_percent": 30}], "energies_looked_at_eV": [-1.4, 5.6]}}, "run_times": ["PBEsol relaxation of a doped cell in VASP, 6 runs (64 atoms): 182 to 430 s each on 8 vCPUs (AMD EPYC, Intel Xeon).", "r²SCAN relaxation of a doped cell in VASP (64 atoms): 448 s on 16 vCPUs (Intel Xeon).", "r²SCAN relaxation of a doped cell in VASP (64 atoms): 1,383 s on 32 vCPUs (Intel Xeon).", "r²SCAN relaxation of a doped cell in VASP, 2 runs (32 atoms): 186 to 361 s each on 8 vCPUs (AMD EPYC).", "r²SCAN bands of the doped cell in VASP (32 atoms): 277 s on 8 vCPUs (AMD EPYC).", "r²SCAN stress of the doped cell in VASP (32 atoms): 631 s on 8 vCPUs (AMD EPYC).", "r²SCAN stress of the undoped cell in VASP (32 atoms): 257 s on 8 vCPUs (AMD EPYC).", "r²SCAN bands of the doped cell in VASP (32 atoms): 396 s on 16 vCPUs (AMD EPYC).", "r²SCAN bands of the undoped cell in VASP (32 atoms): 276 s on 8 vCPUs (AMD EPYC).", "TASK bands of the doped cell in VASP (32 atoms): 576 s on 16 vCPUs (AMD EPYC).", "TASK bands of the undoped cell in VASP (32 atoms): 304 s on 8 vCPUs (AMD EPYC).", "LAK bands of the doped cell in VASP (32 atoms): 322 s on 16 vCPUs (AMD EPYC).", "LAK bands of the undoped cell in VASP (32 atoms): 133 s on 16 vCPUs (AMD EPYC).", "HSE06 bands of the doped cell in VASP (32 atoms): 2,276 s on 32 vCPUs (AMD EPYC).", "HSE06 bands of the undoped cell in VASP (32 atoms): 798 s on 32 vCPUs (AMD EPYC)."]}